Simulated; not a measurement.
{"formula": "BaYAgSe3", "space_group": "Cmcm", "property": "Seebeck coefficient against doping and temperature", "of": {"carriers": "holes"}, "method": {"name": "Boltzmann equation at a constant relaxation time, on r²SCAN's bands with spin–orbit coupling and without rVV10", "program": "The DFT code and BoltzTraP2 26.3.1", "known_error": "In our only tests with gaps over 1 eV in r²SCAN, on three oxides and TiCoSb, whose gaps reach 2.2 eV, it fell short of all 14 measured coefficients, typically by a third. Our checks add no k-points between the lines that a note describes, so a value can occasionally be off by several times what they show, above all where many bands cross near an edge, as in a supercell."}, "notes": ["Each mass is that of one parabolic band with as many holes and the same conductivity or Seebeck coefficient.", "The values without an axis are for grains of all orientations side by side.", "While one sign of carrier conducts, the coefficient depends on how the relaxation time changes with energy, and not on its length. The second set of values has scattering in proportion to the density of states, which in doped crystals missed measurements by more, nearly always falling short, and sometimes had the wrong sign.", "Doping only moves the Fermi level in the static crystal's bands, which is crude at 10²¹ per cm³. Phonon drag and polarons are left out, and whether the crystal can be so doped or so heated isn't calculated.", "The remaining notes are on the crystal's structure and ground state.", "r²SCAN+rVV10 puts Cu's and Ag's filled d levels too high, so such a compound's gap is typically 0.6 to 1.1 eV too narrow, and can close."], "structure": {"cell": {"a": 4.253, "b": 14.098, "c": 10.678}, "sites": [["Ag", "4c", 0, 0.4682, 0.25], ["Ba", "4c", 0, 0.7503, 0.25], ["Y", "4a", 0, 0, 0], ["Se", "4c", 0, 0.0787, 0.25], ["Se", "8f", 0, 0.3629, 0.0494]], "relaxed_in": "r²SCAN+rVV10", "starting_structure": "a measured one from the Crystallography Open Database"}, "values": {"net_doping_per_cm3": [1e+18, 1e+19, 1e+20, 1e+21], "seebeck_coefficient_microvolt_per_K": {"300 K": [429, 241, 110, 37], "600 K": [561, 366, 194, 74], "900 K": [638, 441, 254, 106]}, "seebeck_coefficient_with_scattering_by_density_of_states_microvolt_per_K": {"300 K": [354, 167, 41, 5], "600 K": [464, 270, 104, 17], "900 K": [536, 339, 157, 34]}, "seebeck_coefficient_by_axis_microvolt_per_K": {"a": {"300 K": [417, 228, 95, 42], "600 K": [545, 350, 182, 81], "900 K": [629, 432, 249, 114]}, "b": {"300 K": [447, 259, 121, 31], "600 K": [573, 378, 198, 69], "900 K": [641, 444, 254, 103]}, "c": {"300 K": [440, 254, 123, 34], "600 K": [577, 382, 206, 68], "900 K": [647, 449, 260, 99]}}, "conductivity_over_relaxation_time_1e18_per_ohm_m_s": {"300 K": [0.044, 0.42, 3.4, 24], "600 K": [0.035, 0.34, 3.1, 23], "900 K": [0.029, 0.29, 2.8, 21]}, "conductivity_over_relaxation_time_by_axis_1e18_per_ohm_m_s": {"a": {"300 K": [0.07, 0.66, 4.6, 29], "600 K": [0.048, 0.47, 4.1, 28], "900 K": [0.038, 0.38, 3.5, 26]}, "b": {"300 K": [0.025, 0.24, 2.3, 16], "600 K": [0.022, 0.22, 2.1, 15], "900 K": [0.019, 0.19, 1.9, 14]}, "c": {"300 K": [0.038, 0.37, 3.3, 27], "600 K": [0.034, 0.33, 3.2, 25], "900 K": [0.03, 0.3, 2.9, 23]}}, "undoped_seebeck_coefficient_microvolt_per_K": {"900 K": -132}, "undoped_seebeck_coefficient_with_scattering_by_density_of_states_microvolt_per_K": {"900 K": -236}, "undoped_seebeck_coefficient_by_axis_microvolt_per_K": {"a": {"900 K": -297}, "b": {"900 K": -147}, "c": {"900 K": 226}}, "undoped_conductivity_over_relaxation_time_1e18_per_ohm_m_s": {"900 K": 0.00029}, "undoped_conductivity_over_relaxation_time_by_axis_1e18_per_ohm_m_s": {"a": {"900 K": 0.00045}, "b": {"900 K": 0.0002}, "c": {"900 K": 0.00022}}, "undoped_carriers_of_each_sign_per_cm3": {"900 K": 4300000000000000.0}, "fermi_level_below_the_valence_band_top_eV": {"300 K": [-0.06, 0.0, 0.1, 0.32], "600 K": [-0.2, -0.08, 0.07, 0.3], "900 K": [-0.36, -0.18, 0.01, 0.28]}, "conductivity_mass_in_electron_masses": {"300 K": [0.63, 0.66, 0.83, 1.2], "600 K": [0.81, 0.82, 0.9, 1.2], "900 K": [0.97, 0.97, 1.0, 1.3]}, "seebeck_mass_in_electron_masses": {"300 K": [0.61, 0.63, 0.87, 1.2], "600 K": [0.85, 0.86, 0.98, 1.3], "900 K": [1.0, 1.0, 1.1, 1.3]}, "highest_power_factor_over_relaxation_time_1e10_W_per_m_K2_s": {"300 K": 4.7, "600 K": 14, "900 K": 25}, "doping_at_that_power_factor_per_cm3": {"300 K": 3e+20, "600 K": 4e+20, "900 K": 5e+20}, "seebeck_coefficient_at_that_power_factor_microvolt_per_K": {"300 K": 77, "600 K": 119, "900 K": 140}, "with_a_coefficient_of_at_least_100_microvolt_per_K": {"highest_power_factor_over_relaxation_time_1e10_W_per_m_K2_s": {"300 K": 4.4}, "doping_at_that_power_factor_per_cm3": {"300 K": 1e+20}, "seebeck_coefficient_at_that_power_factor_microvolt_per_K": {"300 K": 100}}, "gap_of_these_bands_eV": 1.56}, "ground_state": {"method": "r²SCAN+rVV10", "program": "dft", "energy_above_hull_meV_per_atom": 0, "magnetic_order": "none"}, "notes_on_the_results": {"notes": ["The bands have a gap of 1.56 eV, against a gap of 1.64 eV without spin–orbit coupling.", "Within 0.3 eV of their top, the valence bands have maxima at Γ (one valley) and at Γ (one valley, 0.11 eV lower).", "The sums count the calculated bands' states within 1.2 eV of the band edges, with BoltzTraP2's limit on the Fermi function's argument (fd._FD_XMAX) set to 60. For the second set, our script finds the mean squared velocity at each energy in bins of 0.005 meV, on up to eight randomly shifted k-meshes.", "BoltzTraP2 interpolated the bands from 354 k-points that symmetry leaves distinct, and misses further points near the edges by about 1 meV. The crystal's lattice planes lie up to 10.7 Å apart, so each k-point near a band edge was put on a line of 12 across the zone, at right angles to those planes. As a check, the sums were repeated with lines of half as many, and with a Fourier series that is smoother from one line to the next, each time with other random shifts. That changes the given tables of Seebeck coefficients and conductivities by 2% or less, with a coefficient's size taken as at least 86 μV/K and at most 500.", "The undoped values hang on the gap, and the coefficient above all on the assumption that electrons and holes have the same relaxation time. At 900 K they hold only for a perfect crystal, since a real one's defects can outnumber so few carriers. At 300 and 600 K so few carriers cross the gap that they aren't given.", "The highest power factor is sought among the dopings of 10¹⁷ to 10²¹ per cm³ that give the coefficient the carriers' own sign, and leave the Fermi level within 0.5 eV of the gap. At 300 K its coefficient is under 100 μV/K in size, so the carriers' own conduction of heat would leave a poor thermoelectric."]}, "run_times": {"this_property": ["r²SCAN single point, 2 runs (12 atoms): 15 s (48 k-points) and 25 s (144 k-points) on 4 vCPUs (AMD EPYC).", "r²SCAN single point with band energies (12 atoms, 48 k-points, bands at 52 k-points): 10 s on 16 vCPUs (AMD EPYC).", "r²SCAN single point with band energies (12 atoms, 48 k-points, bands at 8 k-points): 11 s on 4 vCPUs (AMD EPYC).", "r²SCAN+SOC single point with band energies, 4 runs (12 atoms, 48 k-points): from 26 s (bands at 34 k-points) to 3.5 min (bands at 206 k-points) on 16 vCPUs, summing to 5.5 min.", "BoltzTraP2, band interpolation and Boltzmann transport, 3 runs (12 atoms, 10 bands): from 6 s (354 irreducible k-points) to 8 s (247 irreducible k-points) on 4 vCPUs (AMD EPYC), summing to 22 s.", "BoltzTraP2, band interpolation and search for valleys (12 atoms, 10 bands, 154 irreducible k-points): 3 s on 4 vCPUs (AMD EPYC).", "Together these used 95 vCPU-minutes."]}}